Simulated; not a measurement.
{"formula": "P4S6", "space_group": "P2_1/m", "property": "band gap", "method": {"name": "HSE06, without phonons or spin–orbit coupling, but for the values that name the coupling", "program": "dft", "known_error": ""}, "notes": ["HSE06's band edges were sought on its k-mesh, at points where the ground state's bands lie at or near their edges, and where its own levels pointed to a narrower gap. So a place that symmetry doesn't fix is usually taken from those bands, and is only rough.", "Coordinates of k are in the reciprocal axes of the conventional cell."], "structure": {"cell": {"a": 6.621, "b": 10.584, "c": 6.728, "beta": 90.53}, "sites": [["P", "2e", 0.1826, 0.25, 0.391], ["P", "2e", 0.7089, 0.25, 0.5216], ["P", "4f", 0.2516, 0.6112, 0.7321], ["S", "2e", 0.6465, 0.25, 0.0602], ["S", "2e", 0.9908, 0.25, 0.6498], ["S", "4f", 0.0653, 0.0893, 0.2408], ["S", "4f", 0.3958, 0.0469, 0.7488]], "relaxed_in": "r²SCAN+rVV10", "starting_structure": "a calculated one from the Materials Project"}, "values": {"band_gap_eV": 2.87, "gap_type": "indirect", "valence_top_at": "near k = (0, 0.33, 0)", "conduction_bottom_at": "near k = (0.25, 0, 0.01)", "least_direct_gap_eV": 3.0, "least_direct_gap_at": "near k = (0.24, 0.12, 0.03)", "band_gap_with_spin_orbit_eV": 2.86}, "ground_state": {"method": "r²SCAN+rVV10", "program": "dft", "energy_above_hull_meV_per_atom": 15, "band_gap_eV": 2.24, "magnetic_order": "none"}, "notes_on_the_results": {"notes": ["The gap with spin–orbit coupling is HSE06's, less the 0.01 eV that the coupling takes from the gap in r²SCAN on this structure.", "The remaining notes are on the crystal's structure and ground state.", "Another structure of this formula, one from the Materials Project in space group P2_1/c, made of separate P₄S₆ molecules whose atoms are bonded differently, lies 5 meV per atom below the crystal."]}, "run_times": {"this_property": ["HSE06 single point with band energies (20 atoms, 24 k-points, bands at 7 k-points): 26 s on 16 vCPUs (AMD EPYC).", "r²SCAN single point (20 atoms, 24 k-points): 9 s on 4 vCPUs (AMD EPYC).", "r²SCAN single point (20 atoms, 90 k-points): 9 s on 16 vCPUs (AMD EPYC).", "r²SCAN single point with band energies, 3 runs (20 atoms, 24 k-points): from 7 s (bands at 15 k-points) to 14 s (bands at 77 k-points) on 16 vCPUs (AMD EPYC), summing to 29 s.", "r²SCAN+SOC single point with band energies (20 atoms, 24 k-points, with a search for the band edges over many further k-points): 21 s on 16 vCPUs (AMD EPYC).", "Together these used 23 vCPU-minutes.", "Of these, the runs added for a study of the band edges with spin–orbit coupling (methods run: r²SCAN, r²SCAN+SOC) used 16 vCPU-minutes.", "A calculation may also rest on runs that weren't added for it."]}}